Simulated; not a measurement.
{"fragment": "WF6", "formula": "WF6", "covered_by": "W*, 23 in the cell, or 18.5 a nm²", "face": "tetragonal WSi₂(112)", "about": "Part of a network of reactions for the thermal atomic layer deposition of WSi2 on itself. The slab was cut from the crystal at rev-vdW-DF2's lattice (a = 3.226, c = 7.858 Å), and is 8.4 Å thick, with its lowest 57% of atoms held and Si outermost. In rev-vdW-DF2 it had the lowest surface energy of 19 endings of 9 low-index faces that aren't polar, each in its smallest cell, at chemical potentials midway between those of the film's equilibria with its two neighbouring solids. In rev-vdW-DF2's tests of this slab with Cl, CO and an adatom, a finer k-mesh than the energies' moved an energy of adsorption by up to 0.005 eV (0.3%), a wider cell (where the site was the same) by 0.04 eV (2.4%), and more held layers by 0.09 eV (5.5%), where the percentages are of those energies' mean size. Its outer atoms shift off their symmetric places, in patterns that lie within 0.02 eV a cell of one another. The film is taken to be this form of the crystal, though it may grow in another, or be amorphous.", "method": "Plane-wave PAW DFT in our DFT code. rev-vdW-DF2 made the structures and vibrations, from starts that learned potentials proposed, and r²SCAN+rVV10, optB88-vdW and RPBE are single points on those structures. optB88-vdW is close kin to rev-vdW-DF2, so their agreement shows little. RPBE has no dispersion, so it binds large fragments too weakly, to the slab and to each other. A star marks what is adsorbed. Energies are electronic, with no zero-point energy unless they say so. PET-MAD ran with D3 dispersion. The slab is W24Si60, with its lowest 48 atoms held, in a cell of 1.24 nm² by 27.5 Å, with a dipole correction. Its k-mesh is 2×2 shifted for structures and 3×3 for energies, which are extrapolated from a Gaussian smearing of 0.2 eV. Each energy had a search for lower electronic states. rev-vdW-DF2's also tested for a magnet, and the other methods have spin only where it found one. In a bond or a structure the slab's atoms are marked (s) and the layer's (l), and z is from the slab's highest atom under the layer alone. Atoms count as bonded within 1.22 times the sum of their covalent radii plus 0.1 Å, and hollows of different stacking aren't told apart. Wavenumbers are with the slab held still, so by the reduced mass the stretch of a bond to one of its atoms is too low, by up to about half where that atom is much the lighter. The layer is held still too, so the stretch of a heavy atom's bond to one of its light atoms can be several times too low. The layer serves as the surface. Its atoms stay near their places in the lowest arrangement found in which all touch the slab, and none of the slab's moves by over about 1.8 Å. Each energy is taken against that layer alone. Whatever the equation names is added to the whole layer. Whether such a layer would form, or last at a process's temperature, isn't tested here.", "the_layer_alone_in_rev-vdW-DF2": {"copies_by_their_bonds": {"W to 1 Si": 8, "W to 5 Si and 2 W": 5, "W to 2 Si": 4, "W to 3 Si and 1 W": 3, "W to 2 Si and 1 W": 2, "W to 5 Si and 1 W": 1}, "contacts_of_bonding_length_between_copies": {"W–W": 73}}, "known_errors": ["Against 9 binding energies of H, O and small molecules on Ru, Rh and Ir, derived from measurements, the mean absolute error was 0.33 eV (29% of the mean size) in rev-vdW-DF2, 0.49 (43%) in r²SCAN+rVV10, 0.33 (29%) in optB88-vdW and 0.29 (25%) in RPBE. In rev-vdW-DF2, all of them were too strong. RPBE's error is mostly that of NH₃ and two alkanes, which it binds too weakly or not at all. In rev-vdW-DF2, 7 differences between them of over 0.2 eV (0.61 on average) were 25% off, and 100% had the right sign. So rev-vdW-DF2 missed our pass mark (0.2 eV and 25%, with differences under 50% off and 85% right in sign). Trends between faces are barely tested. No measured case had a halogen, a precursor or a large ligand, or was on Mo or a compound.", "In all 26 whole reactions that were checked against tabulated enthalpies (of metal halides, carbonyls and RuO₄), all four methods put the way from the gaseous precursor to the film too far uphill, by a mean 1.6 to 1.9 eV a molecule (47% to 57% of the mean size). Their spread doesn't show this error, and how it's shared among the steps is unknown.", "That check is of clean faces. Among spectators only two values were checked, water's binding among O on Ru and CO's barrier to burning among O on Rh (with 0.44 of a layer, against the measured 0.5), and the mean absolute error was 0.18 eV (20% of the mean size) in rev-vdW-DF2, 0.33 (37%) in r²SCAN+rVV10, 0.18 (21%) in optB88-vdW and 0.27 (30%) in RPBE. These are too few for a pass.", "A lower arrangement may exist. A fragment that is no step's reactant has seldom had such a start.", "Of 161 random states and tops on covered faces, a search twice as long from another seed found one lower by over 0.1 eV for 29 (18%), by 1.12 eV at most, and only a higher one for 25. It found one for 1 of the 2 that had none.", "In 14 random cases with no spin in the narrower cells, VASP's r²SCAN+rVV10 gave the saddles' heights over their two ends within 0.008 eV of this program's on average (1.0% of their mean size), and 0.04 eV at worst."], "search": "The learned potential PET-MAD relaxed 112 starts, and then 96 changes to the lowest. The starts brought the free molecule down onto the layer, and as that could bond its centre to the surface, 72 more were docked. Another learned potential relaxed the lowest again, with more starts. DFT relaxed 3 of the proposed structures.", "reaction": "WF6(g) → WF6*", "its_energy_eV": {"covered": {"rev-vdW-DF2": -4.6, "r²SCAN+rVV10": -5.66, "optB88-vdW": -4.68, "RPBE": -3.11, "range": "2.55 eV, 57% of their mean size (1.06 eV without RPBE)", "signs": "agree"}, "clean": {"rev-vdW-DF2": -0.97, "r²SCAN+rVV10": -1.44, "optB88-vdW": -1.13, "RPBE": -0.26}}, "rise_from_the_clean_face_eV": {"rev-vdW-DF2": -3.63, "r²SCAN+rVV10": -4.23, "optB88-vdW": -3.55, "RPBE": -2.85, "range": "1.38 eV, 39% of their mean size (0.68 eV without RPBE)", "signs": "agree"}, "in_rev-vdW-DF2": {"bonded": "W to 5 W; F to 1 W (×5)", "bonded_on_the_clean_face": "F to 1 Si (×2)", "bonds_to_the_slab_Å": {"W1–W(l)": [2.77, 2.95, 2.97, 3.12, 3.13], "F2–W(l)": [2.26], "F4–W(l)": [2.07], "F5–W(l)": [2.07], "F6–W(l)": [2.04], "F7–W(l)": [2.1]}, "own_bonds_Å": {"W1–F2": 2.03, "W1–F3": 1.93, "W1–F4": 2.15, "W1–F5": 2.07, "W1–F6": 2.08, "W1–F7": 2.04}, "bader_charge_e": -1.93, "bader_charges_e": {"W1": 2.0, "F2": -0.67, "F3": -0.61, "F4": -0.67, "F5": -0.66, "F6": -0.66, "F7": -0.66}, "work_function_eV": {"the_layer_alone": 4.53, "with_it": 5.22}, "wavenumbers_cm-1": "54 72 109 126 145 154 199 210 234 285 318 341 353 363 393 418 431 438 451 492 581", "structure_Å": "W1 0.00 0.00 3.85; F2 -0.38 -1.98 4.03; F3 -0.03 -0.01 5.78; F4 -2.09 -0.45 4.08; F5 1.85 -0.89 4.13; F6 1.39 1.54 4.01; F7 -1.07 1.74 4.02; W(l) 1.59 1.98 2.03; W(l) 2.29 -1.28 2.15; W(l) -1.33 1.85 1.94; W(l) -0.14 -0.47 1.12; W(l) -1.95 -1.69 2.42"}, "notes": ["WF6* is bound differently on the clean face (F to 1 Si (×2)), so the two faces' values are of unlike states."], "doubts": ["Some of these results are doubtful; see the notes after them."], "notes_on_the_results": {"doubts": ["In rev-vdW-DF2 1 of 3 starts of WF6* didn't stay as they were. The lowest of those became WF5* + F*, 1.53 eV below the given state, which may be short-lived.", "On PET-MAD 14 of 112 starts of WF6* broke up, so it may split as it lands. Its state is only the lowest that stayed whole.", "The layer itself may not last. In rev-vdW-DF2 a structure of it in which a copy rose out of contact with the slab lay 0.14 eV lower, and was set aside."]}, "run_times": ["a search for a fragment's layers with the learned potential PET-MAD (112 atoms): 5,081 s on 16 vCPUs (AMD EPYC).", "anneals by molecular dynamics, and relaxations with a learned potential, and not DFT (107 atoms): 39 s on one shared H100.", "relaxations with a learned potential, and not DFT, 2 runs (107 to 114 atoms): 2 to 37 s each on one shared H100.", "rev-vdW-DF2 relaxation of a slab in our DFT code, 8 runs (107 to 114 atoms): 139 to 338 s each on 16 vCPUs (AMD EPYC, Intel Xeon).", "rev-vdW-DF2 single point on a slab in our DFT code, with a search for lower electronic states, 4 runs (107 to 114 atoms): 27 to 498 s each on 16 vCPUs (AMD EPYC).", "a search for a fragment's poses with the learned potential PET-MAD (114 atoms): 1,877 s on 16 vCPUs (Intel Xeon).", "r²SCAN+rVV10 single point on a slab in our DFT code, with a search for lower electronic states, 2 runs (107 to 114 atoms): 208 to 396 s each on 16 vCPUs (AMD EPYC, Intel Xeon).", "optB88-vdW single point on a slab in our DFT code, with a search for lower electronic states, 2 runs (107 to 114 atoms): 53 to 83 s each on 16 vCPUs (AMD EPYC).", "RPBE single point on a slab in our DFT code, with a search for lower electronic states, 2 runs (107 to 114 atoms): 47 to 49 s each on 16 vCPUs (AMD EPYC, Intel Xeon).", "rev-vdW-DF2 force constants of an adsorbate by finite differences in our DFT code, 2 runs (114 atoms): 315 to 1,075 s each on 16 vCPUs (AMD EPYC, Intel Xeon)."]}